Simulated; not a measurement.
{"formula": "LaPdCrO6", "space_group": "P-31c", "property": "magnetic ground state among collinear orders", "method": {"name": "r²SCAN", "program": "dft", "known_error": "On insulators without a U in our tests, it told rightly whether a magnet has a net moment or is an antiferromagnet in 124 of 135, missed measured ordered moments by 0.4 μB on average, and gave an order to 9 of 22 that really have none. Its competing phases and elements may have used any of our builds. Put on one zero, their energies agreed within 0.13 meV per atom in nine of ten, but about one magnetic run in fifty ended in another state."}, "notes": ["The moments are spins alone, and a site's is that within a sphere whose radius is about 0.4 of its atom's shortest bond."], "caution": "Some of these results are doubtful; see the notes after them.", "structure": {"cell": {"a": 5.095, "c": 10.239}, "sites": [["La", "2b", 0, 0, 0], ["Pd", "2c", "1/3", "2/3", 0.25], ["Cr", "2d", "2/3", "1/3", 0.25], ["O", "12i", 0.0166, 0.3865, 0.6462]], "relaxed_in": "r²SCAN", "starting_structure": "a calculated one from the Open Quantum Materials Database"}, "values": {"magnetic_order": "ferromagnetic", "kind_of_order_is_decided_in_this_method": false, "net_moment_μB_per_formula_unit": 1.0, "magnetisation_T": 0.1, "site_moments_μB": {"Pd": -0.03, "Cr": 1.03, "O": -0.03}, "list_of_orders": [{"order": "parallel spins", "energy_meV_per_magnetic_atom": 0}, {"order": "spins opposed in none of the Cr–Cr pairs at 5.10 Å and half at 5.90 Å", "energy_meV_per_magnetic_atom": 0.9}, {"order": "spins opposed in none of the Cr–Cr pairs at 5.10 Å and all at 5.90 Å", "energy_meV_per_magnetic_atom": 1.7}, {"order": "spins opposed in 2/3 of the Cr–Cr pairs at 5.10 Å and 1/3 at 5.90 Å", "energy_meV_per_magnetic_atom": 3.7}]}, "ground_state": {"method": "r²SCAN", "program": "dft", "energy_above_hull_meV_per_atom": 135}, "notes_on_the_results": {"notes": ["By their coarse meshes of k-points, the list's energies can be several meV off.", "The magnetic order is undecided, since the lowest states are too close to rank with confidence. One of them has opposed spins and no net moment, and the values are for another.", "This is the lowest state found from 12 collinear starts. The list's distances and energies, per Cr, are from rougher runs with fewer k-points, on the structure relaxed from parallel spins. With the full k-points, and relaxed only where that promised a gain, the best other state lies 0.9 meV per Cr higher. The gap depends on the order: in r²SCAN and on the same k-points, another state, with opposed spins and no net moment, has a gap that is 0.12 eV wider. In the rougher runs, an opposed order at +3.7 meV per Cr has a gap in r²SCAN that is 0.22 eV wider than parallel spins'. The list leaves out further states, from +4.2 up.", "Without a U, the gap in r²SCAN of a compound with moments on an open d shell can be several times too narrow."]}}